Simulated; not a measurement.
{"molecule": "[TaF5]2", "what": "How tantalum pentafluoride dimer ionises, takes up an electron and breaks into ions, in the gas", "formula": "F10Ta2", "about": "Each species is calculated as one molecule in vacuum, in its lowest form found. Molecules are chosen to fill series, and some have never been made.", "method": {"program": "PySCF 2.15.1, with density fitting. Our own code converges most of its orbitals, by direct minimisation, moves the atoms, and does some of its sums in a faster order.", "structures": "Relaxed in ωB97X-D3(BJ) and def2-TZVP (def2-SVP on C and H past 12 atoms), with core potentials beyond Kr, and with diffuse s and p functions for an anion. Differences of its forces gave the harmonic vibrations. Hirshfeld's charges and spins rest on spherical, spin-restricted Hartree–Fock atoms in their ground configurations, with fractional fillings.", "search": "A neutral's shapes, conformers and spins were searched with the learned potential OrbMol-v2, and then with DFT. Each ion was relaxed in its likely spins, first in def2-SVP, from the neutral's structure, from forms that the potential proposed and, with up to 8 atoms, from stretched and bent ones. It's the lowest form that any start reached, even if its bonds changed. Other isomers weren't searched for, and may lie lower.", "energies": "Differences of single points on those structures, with all electrons and scalar relativity (X2C), in x2c-TZVPPall with diffuse s, p and d functions (on H, x2c-TZVPall with a diffuse s). Each electronic state is the lowest found in ωB97X-D3(BJ), and the other methods start from it. Open shells are unrestricted, and so is a singlet where that was found to lower it. The main method is ωB97M-V, whose VV10 term is added after convergence, and B2GP-PLYP is a double hybrid. Each species has the spin that is lowest in ωB97M-V, unless all three other functionals put another lower. PBE0, and r²SCAN more so, tend to spread a hole or an extra electron too widely, which makes such ions too stable. An anion counts only if it holds its electron, in ωB97M-V and at its own structure, since the energy of one that doesn't depends on the basis.", "shared_terms": "Every method's value includes the same spin–orbit shift, from two-component X2C with Boettger's screening, in a split-valence basis, with 30% exact and 70% non-collinear Slater exchange, whose spin part is scaled where a transition metal's spin would otherwise change. In tests that scaling itself lowered a state by up to 0.14 eV (2% of an ionisation energy), and which states had it isn't recorded. The shift can also miss much of a degenerate level's lowering, which matters most in small radicals of heavy metals. Adiabatic values and thresholds are for 0 K, with the same unscaled zero-point energies. Vertical ones have none. An affinity is positive where the anion lies below the neutral.", "neutrals_whose_search_was_refined_in_PBE0-D3(BJ)_in_dft": ["[TaF5]2", "TaF5"]}, "checks_against_measurements": ["On 24 measured vertical ionisation energies of transition metals' compounds (d⁰ and d¹⁰ halides and oxides, metallocenes and two carbonyls), ωB97M-V is off by a mean of 0.22 eV (2.3%), which passes the limit of 5% that was set beforehand, as do its trends. It had no case like this one, so this counts as unchecked.", "On 23 measured adiabatic ionisation energies of transition metals' compounds (small oxides, carbonyls, Cp compounds and three monofluorides), ωB97M-V is off by a mean of 0.22 eV (2.9%), which passes the limit of 5% that was set beforehand, as do its trends. It had no case like this one, so this counts as unchecked.", "On 36 measured adiabatic electron affinities of transition metals' compounds (mostly oxides and carbonyls, with only two halides), ωB97M-V is off by a mean of 0.20 eV (9.8%), which passes the limit of 12% that was set beforehand, as do its trends. It had no case like this one, so this counts as unchecked.", "On 14 measured vertical detachment energies (two thirds of them of metal halides' closed-shell anions), ωB97M-V is off by a mean of 0.13 eV (2.7%), but that is too few to judge. It gave no value for 1 more. Its mean signed error is -2.0%, and its largest is 0.22 eV. Its differences between related molecules are 17% off, and 5 of the 5 that are clearly not zero have the right sign. The other methods' mean errors are PBE0-D3(BJ) 11.1% on 14, r²SCAN-D4 15.0% on 14, B2GP-PLYP-D3(BJ) 5.4% on 14, CCSD(T) 1.2% on 14.", "On 16 measured thresholds of dissociative ionisation (of halomethanes, three hydrides and three carbonyls), ωB97M-V is off by a mean of 0.25 eV (2.1%), which passes the limit of 3% that was set beforehand, as do its trends. It had no case like this one, so this counts as unchecked.", "Vertical affinities and the other thresholds have no check of their own."], "check_of_the_search": "120 of these molecules, of up to 25 atoms, were drawn at random and calculated again from other starts, with twice the search. Of 63 main-group ones, 59 kept their ionisation energies and adiabatic affinity within 0.05 eV (about 0.5% of an ionisation energy), and in 1 a value changed by over 0.2 eV or only one search found the ion. Of 57 with a transition metal, 54 kept their ionisation energies and adiabatic affinity within 0.05 eV (about 0.5% of an ionisation energy), and in none a value changed by over 0.2 eV or only one search found the ion.", "check_in_a_second_code": "Psi4 1.11 repeated ωB97M-V's single points for 56 small molecules drawn at random, from its own first guess and with no search for the electronic state. Of 99 adiabatic ionisation energies and affinities, 88 agree within 0.02 eV (about 0.2% of an ionisation energy, or 1% of an affinity), and 9 differ by over 0.1 eV. In 8 of those Psi4's total energies are the higher, as they would be if it stopped in a higher state. The median difference is 0.3 meV. ", "doubts": ["Some of these results are doubtful; see the notes after them."], "ionisation": {"vertical_ionisation_energy": {"eV": {"ωB97M-V": 15.03, "PBE0-D3(BJ)": 14.31, "r²SCAN-D4": 13.49, "B2GP-PLYP-D3(BJ)": 15.13}, "agreement": "They agree on its sign, and span 1.64 eV (11% of ωB97M-V's).", "of_which_eV": {"spin–orbit": 0.0}}, "adiabatic_ionisation_energy": {"eV": {"ωB97M-V": 13.02, "PBE0-D3(BJ)": 12.84, "r²SCAN-D4": 12.63, "B2GP-PLYP-D3(BJ)": 13.21}, "agreement": "They agree on its sign, and span 0.58 eV (4% of ωB97M-V's).", "of_which_eV": {"zero-point": -0.01, "spin–orbit": -0.02}}, "the_ion's_relaxation_from_the_neutral's_structure_in_ωB97M-V_eV": -1.98, "the_orbital_that_is_emptied_in_ωB97M-V": {"percent_on": {"F 2p": 98}, "rms_radius_Å": 2.1, "without_that_electron_it_is_a": "doublet"}}, "attachment": {"vertical_electron_affinity": {"eV": {"ωB97M-V": 1.18, "PBE0-D3(BJ)": 1.5, "r²SCAN-D4": 1.5, "B2GP-PLYP-D3(BJ)": 1.25}, "agreement": "They agree on its sign, and span 0.32 eV (27% of ωB97M-V's).", "of_which_eV": {"spin–orbit": 0.08}}, "adiabatic_electron_affinity": {"eV": {"ωB97M-V": 2.05, "PBE0-D3(BJ)": 1.92, "r²SCAN-D4": 1.73, "B2GP-PLYP-D3(BJ)": 1.92}, "agreement": "They agree on its sign, and span 0.32 eV (16% of ωB97M-V's).", "of_which_eV": {"zero-point": 0.06, "spin–orbit": 0.0}}, "anion's_vertical_detachment_energy": {"eV": {"ωB97M-V": 3.23, "PBE0-D3(BJ)": 3.11, "r²SCAN-D4": 2.86, "B2GP-PLYP-D3(BJ)": 3.06}, "agreement": "They agree on its sign, and span 0.37 eV (11% of ωB97M-V's).", "of_which_eV": {"spin–orbit": 0.05}}, "the_ion's_relaxation_from_the_neutral's_structure_in_ωB97M-V_eV": -0.89, "the_extra_electron's_orbital_in_the_relaxed_anion_in_ωB97M-V": {"percent_on": {"Ta 5d": 73, "F 2p": 17, "beyond the free atoms' filled and partly filled shells": 8}, "rms_radius_Å": 1.3, "without_that_electron_it_is_a": "singlet"}}, "breaking": {"a_threshold_is": "The least energy that an electron has to bring, for two parts at rest in their lowest forms. An ion can appear later than that, since no barrier or rate of breaking is calculated, and attachment happens only at the molecule's resonances, which aren't calculated either. A negative threshold means that the step gives out energy. To break a bond into neutrals or an ion pair, an electron usually has to excite the molecule first, which can take several eV more than the energy given. Only the breaks that are listed were calculated, and another, such as one within a ligand or the loss of H2 or HX, may need less.", "breaks": [{"parts": [{"species": "TaF5", "name": "tantalum pentafluoride", "spins": {"TaF5": "singlet", "TaF5⁺": "doublet", "TaF5⁻": "doublet"}, "in_ωB97M-V_eV": {"adiabatic ionisation energy": 13.36, "adiabatic electron affinity": 1.2}}], "thresholds": [{"bond dissociation energy at 0 K": "[TaF5]2 → TaF5 + TaF5", "eV": {"ωB97M-V": 1.21, "PBE0-D3(BJ)": 0.98, "r²SCAN-D4": 1.13, "B2GP-PLYP-D3(BJ)": 1.32}, "agreement": "They agree on its sign, and span 0.34 eV (28% of ωB97M-V's).", "of_which_eV": {"zero-point": -0.05, "spin–orbit": -0.01}}, {"dissociative ionisation": "e⁻ + [TaF5]2 → TaF5⁺ + TaF5 + 2 e⁻", "eV": {"ωB97M-V": 14.57, "PBE0-D3(BJ)": 14.24, "r²SCAN-D4": 14.45, "B2GP-PLYP-D3(BJ)": 14.7}, "agreement": "They agree on its sign, and span 0.46 eV (3% of ωB97M-V's).", "of_which_eV": {"zero-point": -0.07, "spin–orbit": -0.04}, "dissociation_energy_of_[(TaF5)2]⁺_into_these_in_ωB97M-V_eV": 1.55}, {"dissociative attachment": "e⁻ + [TaF5]2 → TaF5⁻ + TaF5", "eV": {"ωB97M-V": 0.01, "PBE0-D3(BJ)": -0.13, "r²SCAN-D4": 0.09, "B2GP-PLYP-D3(BJ)": 0.21}, "agreement": "They disagree on its sign, and span 0.34 eV.", "of_which_eV": {"zero-point": -0.1, "spin–orbit": 0.01}, "dissociation_energy_of_[(TaF5)2]⁻_into_these_in_ωB97M-V_eV": 2.06}, {"ion pair": "e⁻ + [TaF5]2 → TaF5⁺ + TaF5⁻ + e⁻", "eV": {"ωB97M-V": 13.37, "PBE0-D3(BJ)": 13.14, "r²SCAN-D4": 13.42, "B2GP-PLYP-D3(BJ)": 13.6}, "agreement": "They agree on its sign, and span 0.46 eV (3% of ωB97M-V's).", "of_which_eV": {"zero-point": -0.13, "spin–orbit": -0.02}}]}]}, "structures": [{"species": "[TaF5]2", "spin": "singlet", "in_ωB97X-D3(BJ)": {"parts": [{"part": "Ta", "count": 1, "Hirshfeld_charge_e": 0.94}, {"part": "Ta", "count": 1, "distances_Å": {"Ta–Ta": 3.393}, "Hirshfeld_charge_e": 0.94}, {"part": "F", "count": 4, "distances_Å": {"Ta–F": [1.867, 3.652]}, "Hirshfeld_charge_e": -0.21}, {"part": "F", "count": 4, "distances_Å": {"Ta–F": [1.84, 4.77]}, "Hirshfeld_charge_e": -0.18}, {"part": "F", "count": 2, "distances_Å": {"Ta–F": [2.09, 2.091]}, "Hirshfeld_charge_e": -0.16}], "zero_point_energy_eV": 0.656, "atoms_Å": "Ta 0.000 0.000 0.000; F -1.331 -1.052 -0.778; F -0.452 -0.437 1.729; F 0.110 0.871 -1.897; F 1.138 1.397 0.489; F 1.361 -1.187 -0.354; Ta -1.327 2.384 -2.016; F 0.005 3.433 -1.235; F -0.874 2.823 -3.744; F -1.440 1.510 -0.120; F -2.467 0.990 -2.508; F -2.686 3.573 -1.661"}}, {"species": "[(TaF5)2]⁺", "spin": "doublet", "⟨S²⟩_in_ωB97M-V": 0.76, "starts_relaxed": {"by the learned potential": 18, "by DFT": 3}, "in_ωB97X-D3(BJ)": {"parts": [{"part": "Ta", "count": 1, "Hirshfeld_charge_e": 1.04, "Hirshfeld_spin": 0.01}, {"part": "Ta", "count": 1, "distances_Å": {"Ta–Ta": 3.38}, "Hirshfeld_charge_e": 1.04, "Hirshfeld_spin": 0.01}, {"part": "F", "count": 1, "distances_Å": {"Ta–F": [2.068, 3.26]}, "Hirshfeld_charge_e": -0.03, "Hirshfeld_spin": 0.47}, {"part": "F", "count": 2, "distances_Å": {"Ta–F": [1.811, 4.684]}, "Hirshfeld_charge_e": -0.12, "Hirshfeld_spin": 0.0}, {"part": "F", "count": 2, "distances_Å": {"Ta–F": [2.072, 2.082]}, "Hirshfeld_charge_e": -0.14, "Hirshfeld_spin": 0.0}, {"part": "F", "count": 1, "distances_Å": {"Ta–F": [1.817, 3.945]}, "Hirshfeld_charge_e": -0.13, "Hirshfeld_spin": 0.0}, {"part": "F", "count": 2, "distances_Å": {"Ta–F": [1.811, 4.658]}, "Hirshfeld_charge_e": -0.12, "Hirshfeld_spin": 0.0}, {"part": "F", "count": 1, "distances_Å": {"Ta–F": [1.817, 3.972]}, "Hirshfeld_charge_e": -0.13, "Hirshfeld_spin": 0.0}, {"part": "F", "count": 1, "distances_Å": {"Ta–F": [2.083, 3.263]}, "Hirshfeld_charge_e": -0.02, "Hirshfeld_spin": 0.5}], "zero_point_energy_eV": 0.649, "atoms_Å": "Ta 0.000 0.000 0.000; F -1.575 -0.809 -1.068; F -0.733 -0.622 1.535; F 0.186 0.930 -1.854; F 1.237 1.158 0.658; F 1.059 -1.374 -0.521; Ta -1.367 2.283 -2.084; F -0.231 3.621 -1.617; F -1.198 2.301 -3.887; F -1.331 1.592 -0.126; F -2.338 0.446 -2.233; F -2.969 3.088 -1.825"}}, {"species": "[(TaF5)2]⁻", "spin": "doublet", "⟨S²⟩_in_ωB97M-V": 0.75, "starts_relaxed": {"by the learned potential": 18, "by DFT": 3}, "in_ωB97X-D3(BJ)": {"parts": [{"part": "Ta", "count": 1, "Hirshfeld_charge_e": 0.85, "Hirshfeld_spin": 0.01}, {"part": "Ta", "count": 1, "distances_Å": {"Ta–Ta": 3.43}, "Hirshfeld_charge_e": 0.61, "Hirshfeld_spin": 0.82}, {"part": "F", "count": 1, "distances_Å": {"Ta–F": [1.886, 3.903]}, "Hirshfeld_charge_e": -0.25, "Hirshfeld_spin": 0.0}, {"part": "F", "count": 2, "distances_Å": {"Ta–F": [1.878, 4.869]}, "Hirshfeld_charge_e": -0.24, "Hirshfeld_spin": 0.0}, {"part": "F", "count": 2, "distances_Å": {"Ta–F": [1.992, 2.271]}, "Hirshfeld_charge_e": -0.18, "Hirshfeld_spin": 0.02}, {"part": "F", "count": 1, "distances_Å": {"Ta–F": [1.887, 3.915]}, "Hirshfeld_charge_e": -0.25, "Hirshfeld_spin": 0.0}, {"part": "F", "count": 2, "distances_Å": {"Ta–F": [1.901, 3.58]}, "Hirshfeld_charge_e": -0.26, "Hirshfeld_spin": 0.0}, {"part": "F", "count": 2, "distances_Å": {"Ta–F": [1.935, 5.018]}, "Hirshfeld_charge_e": -0.31, "Hirshfeld_spin": 0.07}], "zero_point_energy_eV": 0.599, "atoms_Å": "Ta 0.000 0.000 0.000; F -1.669 -0.065 -0.877; F -0.719 -0.956 1.447; F 0.660 1.294 -1.363; F 1.668 0.079 0.878; F 0.602 -1.450 -1.028; Ta 0.158 3.373 -0.601; F 1.790 3.083 0.329; F 0.825 4.524 -2.007; F -0.512 1.737 0.828; F -1.507 2.924 -1.401; F -0.384 4.995 0.306"}}], "notes_on_the_results": {"doubts": ["ωB97M-V probably spreads the hole over the fluorines too widely. For 112 smaller fluorides where r²SCAN is similarly low, its vertical ionisation energy was a median 0.31 eV (2%) below CCSD(T)'s, and mostly 0.1 to 0.5 eV."]}, "run_times": ["ωB97X-D3(BJ) relaxations of a neutral species, with its vibrations, and its single points in four functionals and with spin–orbit coupling, and its ions at that structure, its Hartree–Fock orbitals and its dipole in small fields, in PySCF (12 atoms): 3,070 s on 16 vCPUs (AMD EPYC).", "search over the ions' shapes, conformers and spins, with the learned potential OrbMol-v2, 2 runs (6 to 12 atoms): 24 to 45 s each on 4 vCPUs (AMD EPYC).", "ωB97X-D3(BJ) relaxations of a cation, with its vibrations, and its single points in four functionals and with spin–orbit coupling, in PySCF (12 atoms): 2,670 s on 16 vCPUs (AMD EPYC).", "ωB97X-D3(BJ) relaxations of an anion, with its vibrations, and its single points in four functionals and with spin–orbit coupling, in PySCF (12 atoms): 4,706 s on 16 vCPUs (AMD EPYC).", "ωB97X-D3(BJ) relaxations of a neutral species, with its vibrations, and its single points in four functionals and with spin–orbit coupling, and its ions at that structure, its Hartree–Fock orbitals and its dipole in small fields, in PySCF (6 atoms): 746 s on 8 vCPUs (AMD EPYC).", "ωB97X-D3(BJ) relaxations of a cation, with its vibrations, and its single points in four functionals and with spin–orbit coupling, in PySCF (6 atoms): 692 s on 8 vCPUs (AMD EPYC).", "ωB97X-D3(BJ) relaxations of an anion, with its vibrations, and its single points in four functionals and with spin–orbit coupling, in PySCF (6 atoms): 844 s on 8 vCPUs (AMD EPYC)."]}